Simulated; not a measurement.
{"material": "amorphous Si₆₇Al₂₅La₈ oxynitride with 11% N", "family": "silicate, aluminate and oxynitride glasses", "design": {"Al": 25, "Mg": 0, "Sr": 0, "La": 8, "Y": 0, "Sc": 0, "Ta": 0, "Ti": 0, "nitrogen": 11}, "nominal_atomic_percent": {"Si": 24.46, "Al": 9.13, "La": 2.92, "O": 56.51, "N": 6.98}, "method": "A learned potential (a NEP fitted to r²SCAN) cooled 16 melts of about 400 atoms from 3903 K at 7 K/ps in LAMMPS. Anions were kept from pairing in the melts, and any percentage of N in the name is of the anions. The densities and neighbours are the potential's, at 300 K, over the 16 that stayed amorphous. The mean coordination counts the anions around a cation, which lie within 2.4 Å of Al, 3.2 Å of La and 2.1 Å of Si, or 0.1 Å more for nitrogen. The neighbours are counted in the same way. The rest are means over small cells, which the potential quenched faster. r²SCAN in the DFT code relaxed the atoms without spin, in a cell whose volume the potential had set, and HSE06 was run on the result. A gap lies between a cell's highest filled and lowest empty levels at Γ, so tail and defect states count. The formation energy is from the elements' crystals and O₂ and N₂ molecules, with no correction. The quench is many orders of magnitude faster than any real melt's, and the glass has no hydrogen or pores, so a deposited film may be denser or lighter. This composition may crystallise, unmix or lose nitrogen when it is really melted.", "check_against_measurements": {"summary": "This method's density was compared with 56 measurements on bulk silicate, aluminate and oxynitride glasses, of which 23 were new after the potential's last refit. It was 4% low on average and 11% low at worst, in the only glass with Ta, and a change between two glasses was off by 3.7% (root mean square). Only one glass had Ti, and every one with nitrogen also had Mg, Sr, Sc, Y or La. The number density is the same quantity over the known mean mass, so it has the same errors. No deposited film was compared, and nor was any gap, formation energy or coordination number.", "properties": {"density": {"bar": "met", "least_change_taken_as_resolved": "8%"}, "number density": {"bar": "met", "least_change_taken_as_resolved": "8%"}}}, "density_g_per_cm3": {"mean": 2.844, "standard_error": 0.012}, "atoms_per_nm3": {"mean": 73.198, "standard_error": 0.324}, "mean_coordination": {"mean": 4.288, "standard_error": 0.011}, "formation_energy_ev_per_atom": {"mean": -2.788, "standard_error": 0.009}, "r2scan_gap_ev": {"mean": 3.581, "standard_error": 0.115}, "hse06_gap_ev": {"mean": 5.009, "standard_error": 0.099}, "each_glass_density_g_per_cm3": [2.857, 2.829, 2.909, 2.838, 2.773, 2.829, 2.862, 2.91, 2.824, 2.858, 2.841, 2.914, 2.84, 2.73, 2.803, 2.882], "neighbours": {"Al": {"O": {"number": 3.741, "distance_angstrom": 1.802}, "N": {"number": 0.451, "distance_angstrom": 1.89}}, "La": {"O": {"number": 6.371, "distance_angstrom": 2.615}, "N": {"number": 0.613, "distance_angstrom": 2.667}}, "Si": {"O": {"number": 3.346, "distance_angstrom": 1.635}, "N": {"number": 0.656, "distance_angstrom": 1.722}}}, "small_cells": {"asked": 6, "relaxed": 6, "with_hse06": 6, "whose_relaxation_ended_early": 0, "with_crystalline_order": 0}, "run_times": ["a learned potential's quench at 7 K/ps in LAMMPS, 4 melts to a run, 4 runs (400 atoms): 2,613 to 4,106 s each on 4 vCPUs (AMD EPYC).", "a learned potential's quench of 6 small cells in LAMMPS (82 atoms): 188 s on 4 vCPUs (AMD EPYC).", "r²SCAN relaxation, 6 runs (77 to 82 atoms): 41 to 92 s each on 16 vCPUs (Intel Xeon).", "r²SCAN single point, 6 runs (77 to 82 atoms): 8 to 21 s each on 16 vCPUs (Intel Xeon).", "HSE06 single point, 6 runs (77 to 82 atoms): 20 to 44 s each on 16 vCPUs (Intel Xeon)."]}